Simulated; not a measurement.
{"formula": "Fe2Pt3", "space_group": "Fdd2", "property": "plasma frequency and Fermi velocity", "method": {"name": "r²SCAN", "program": "The DFT code and BoltzTraP2 26.3.1", "known_error": "In our tests on 28 metals, its plasma frequencies missed the measured ones by 13% in the median and were mostly too high, most of all in the magnets Fe and FeSn, at 1.7 and 2.6 times the measured."}, "notes": ["BoltzTraP2 interpolated the bands from 636 irreducible k-points. The sums over the Fermi surface are at 300 K, without spin–orbit coupling. The plasma frequency is Drude's, unscreened. All electrons are taken to have one mean free path λ, which isn't calculated. Correlations that make electrons heavier are left out.", "These are the figures of the magnetic order that is given, and can change much with that order.", "The remaining notes are on the crystal's structure and ground state.", "r²SCAN puts the magnetic metals Cr, Fe and Co too low in energy beside many of their compounds, so one that has been made can seem unstable, most of all where that element is among its competing phases.", "r²SCAN can give a metal moments that are too large, or that the real one lacks, and can choose the wrong order."], "structure": {"cell": {"a": 9.347, "b": 13.047, "c": 4.744}, "sites": [["Fe", "16b", 0.0283, 0.2012, 0], ["Pt", "8a", 0, 0, 0.0366], ["Pt", "16b", 0.0456, 0.1046, 0.5271]], "relaxed_in": "r²SCAN", "starting_structure": "a calculated one from the Alexandria database"}, "values": {"plasma_frequency_eV": 4.14, "rms_fermi_velocity_1e5_m_per_s": 3.78, "resistivity_times_mean_free_path_1e-16_ohm_m2": 14.8, "lowest_plasma_frequency_eV": 3.89, "highest_plasma_frequency_eV": 4.43, "resistivity_times_mean_free_path_along_best_axis_1e-16_ohm_m2": 12.9, "resistivity_times_mean_free_path_along_worst_axis_1e-16_ohm_m2": 16.1, "spin_polarisation_of_current_percent": 71}, "ground_state": {"method": "r²SCAN", "program": "dft", "energy_above_hull_meV_per_atom": 86, "magnetic_order": "ferromagnetic"}, "notes_on_the_results": {"notes": ["The plasma frequency is 4.43 eV along a, 4.08 along c and 3.89 along b, with a root mean square of 4.14.", "The resistivity times λ is 12.9 × 10⁻¹⁶ Ω m² along a, 15.8 along b and 16.1 along c, with a harmonic mean of 14.8.", "The mean plasma frequency is 3.83 eV for the majority spin and 1.57 eV for the minority spin, which add in squares. In these sums the two spins have 0.15 and 0.51 states per eV and atom, with root-mean-square velocities of 7.28 and 1.63 × 10⁵ m/s. With one relaxation time, the current's spin polarisation is 71%, in favour of the majority spin."]}, "run_times": {"this_property": ["r²SCAN single point with band energies, 6 runs (10 atoms, 648 k-points, spin-polarised): from 47 s (bands at 99 k-points) to 1.8 min (bands at 318 k-points) on 16 vCPUs (AMD EPYC), summing to 6.7 min.", "BoltzTraP2, band interpolation and Boltzmann transport, 3 runs (10 atoms): from 16 s (13 bands, 99 irreducible k-points) to 23 s (14 bands, 636 irreducible k-points) on 4 vCPUs (AMD EPYC), summing to 61 s.", "Together these used 1.9 vCPU-hours."]}}